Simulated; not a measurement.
{"step": "MoBr* → Mo* + Br*", "face": "tetragonal MoSi₂(112)", "about": "Part of a network of reactions for the thermal atomic layer deposition of MoSi2 on itself. The slab was cut from the crystal at rev-vdW-DF2's lattice (a = 3.215, c = 7.867 Å), and is 8.3 Å thick, with its lowest 57% of atoms held and Si outermost. In rev-vdW-DF2 it had the lowest surface energy of 19 endings of 9 low-index faces that aren't polar, each in its smallest cell, at chemical potentials midway between those of the film's equilibria with its two neighbouring solids. In rev-vdW-DF2's tests of this slab with Cl, CO and an adatom, a finer k-mesh than the energies' moved an energy of adsorption by up to 0.02 eV (1.8%), a wider cell (where the site was the same) by 0.03 eV (2.3%), and more held layers by 0.09 eV (7.4%), where the percentages are of those energies' mean size. Its outer atoms shift off their symmetric places, in patterns that lie within 0.02 eV a cell of one another. The film is taken to be this form of the crystal, though it may grow in another, or be amorphous.", "method": "Plane-wave PAW DFT in our DFT code. rev-vdW-DF2 made the structures and vibrations, from starts that learned potentials proposed, and r²SCAN+rVV10, optB88-vdW and RPBE are single points on those structures. optB88-vdW is close kin to rev-vdW-DF2, so their agreement shows little, and RPBE has no dispersion, so it binds large fragments too weakly. A star marks what is adsorbed. Each fragment is alone in its cell on a clean face, where a film that grows is crowded and rough. Energies are electronic, with no zero-point energy unless they say so. The slab is Mo24Si60, with its lowest 48 atoms held, in a cell of 1.24 nm² by 25 Å, with a dipole correction. Its k-mesh is 2×2 shifted for structures and 3×3 for energies, which are extrapolated from a Gaussian smearing of 0.2 eV. Each energy had a search for lower electronic states. rev-vdW-DF2's also tested for a magnet, and the other methods have spin only where it found one. Wavenumbers are with the slab held still, so by the reduced mass the stretch of a bond to one of its atoms is too low, by up to about half where that atom is much the lighter. Reactants and products are each at their lowest found, and apart, from runs that aren't among those timed here. Atoms count as bonded within 1.22 times the sum of their covalent radii plus 0.1 Å, and hollows of different stacking aren't told apart.", "search": "The learned potential PET-MAD began 18 scans and 40 guesses with the bonds half made, and refined the lowest, which it also tried at 24 other places. Another learned potential climbed from 32 copies of the lowest tops. DFT tried 1 of the lowest paths, and a lower one may exist. Moves between sites and conformers are taken to be faster than the step. One calculator jumped between all these structures, which is the likely cause of any warning on its trajectory's energy.", "known_errors": ["Against 15 barriers of small molecules on Ru, Rh, Ir and NiAl, derived from measurements (three are those of functionals that match molecular beams, one of them RPBE), the mean absolute error was 0.41 eV (46% of the mean size) in rev-vdW-DF2, 0.50 (55%) in r²SCAN+rVV10, 0.35 (39%) in optB88-vdW and 0.16 (18%) in RPBE. On average rev-vdW-DF2 put the 7 from the gas 0.56 eV (77%) too low, the 5 splittings on the surface 0.29 eV (31%) too low and the 3 recombinations 0.28 eV (22%) too high. In rev-vdW-DF2, 29 differences between them of over 0.2 eV (0.87 on average) were 58% off, and 86% had the right sign. So rev-vdW-DF2 missed our pass mark (0.2 eV and 25%, with differences under 50% off and 85% right in sign). RPBE met it. Trends between faces are barely tested. No measured case had a halogen, a precursor or a large ligand, or was on Mo or a silicide.", "In all 26 whole reactions that were checked against tabulated enthalpies (of metal halides, carbonyls and RuO₄), all four methods put the way from the gaseous precursor to the film too far uphill, by a mean 1.6 to 1.9 eV a molecule (47% to 57% of the mean size). Their spread doesn't show this error, and how it's shared among the steps is unknown.", "A random 162 steps were searched again on PET-MAD alone, about three times as hard and from another seed. In rev-vdW-DF2 its top was over 0.1 eV lower (about 14% of a typical barrier) in 24, and that much higher in 11. Only 10 of the lower ones were converged saddles that lead to the products, and those were at most 0.5 eV lower.", "As a test of the program alone, VASP made r²SCAN+rVV10 single points on the same structures for 1099 steps of smaller fragments without spin. Its barriers differed from our DFT code's by a mean 0.004 eV (0.6% of their mean size), and by at most 0.03."], "outcome": "The top is a saddle that was converged on DFT's forces, with a negative curvature along its mode. DFT relaxations from its two sides gave the structures before and after it. Those could stop at 0.05 eV/Å, so either may be a shelf and no true minimum.", "top_above_the_reactants_eV": {"rev-vdW-DF2": 0.91, "r²SCAN+rVV10": 1.0, "optB88-vdW": 0.92, "RPBE": 0.97, "range": "0.09 eV, 9% of their mean size (0.09 eV without RPBE)"}, "reaction_energy_eV": {"rev-vdW-DF2": 0.69, "r²SCAN+rVV10": 0.7, "optB88-vdW": 0.69, "RPBE": 0.68, "range": "0.02 eV, 3% of their mean size (0.01 eV without RPBE)", "signs": "agree"}, "rates": {"about": "By transition-state theory, at kT/h over the highest in free energy of the top and the two sides, with no tunnelling, diffusion or count of equivalent paths. Where two fragments meet, a constant is per site, and is to be multiplied by both coverages. The adsorbate's atoms vibrate harmonically on a rigid slab, with imaginary modes and those under 50 cm⁻¹ raised to that, which understates the entropy of what is loosely bound.", "°C": [200, 300, 400], "forward": {"rev-vdW-DF2_zero_point_change_to_the_top_eV": -0.01, "rev-vdW-DF2_prefactor_over_the_top_at_300_°C_per_s": "2.2e+12", "log10_rate_constant_per_s": {"rev-vdW-DF2": [2.7, 4.4, 5.6], "r²SCAN+rVV10": [1.8, 3.6, 4.9], "optB88-vdW": [2.7, 4.4, 5.6], "RPBE": [2.1, 3.9, 5.2], "range": [0.9, 0.8, 0.7], "range_without_RPBE": [0.9, 0.8, 0.7]}}, "backward": {"rev-vdW-DF2_zero_point_change_to_the_top_eV": -0.01, "rev-vdW-DF2_prefactor_over_the_top_at_300_°C_per_s": "2.0e+12", "log10_rate_constant_per_s": {"rev-vdW-DF2": [10.0, 10.4, 10.7], "r²SCAN+rVV10": [9.2, 9.8, 10.1], "optB88-vdW": [9.9, 10.4, 10.7], "RPBE": [9.3, 9.8, 10.2], "range": [0.8, 0.6, 0.6], "range_without_RPBE": [0.8, 0.6, 0.6]}}}, "in_rev-vdW-DF2": {"apart": {"MoBr*": "Mo to 2 Mo and 5 Si", "Mo*": "Mo to 2 Mo and 5 Si", "Br*": "Br to 1 Si"}, "along_the_path": {"before": {"eV_against_the_top_on_the_structures_mesh": -0.88, "parting_Mo1–Br2_Å": 2.43, "bonded": "Mo to 2 Mo and 5 Si"}, "top": {"eV_against_the_top_on_the_structures_mesh": 0.0, "parting_Mo1–Br2_Å": 3.28, "bonded": "Mo to 2 Mo and 5 Si; Br to 1 Si"}, "after": {"eV_against_the_top_on_the_structures_mesh": -0.18, "parting_Mo1–Br2_Å": 4.57, "bonded": "Mo to 2 Mo and 5 Si; Br to 1 Si"}}, "at_the_top": {"bonds_to_the_slab_Å": {"Mo1–Si(s)": [2.47, 2.48, 2.5, 2.51, 2.57], "Mo1–Mo(s)": [3.12, 3.25], "Br2–Si(s)": [2.49]}, "bader_charge_e": -0.37, "bader_charges_e": {"Mo1": 0.19, "Br2": -0.56}, "work_function_eV": {"clean": 4.58, "with_it": 4.75}, "d_band_centre_of_the_bonded_atoms_when_clean_eV": -0.28, "largest_move_of_a_slab_atom_Å": 0.41, "wavenumbers_cm-1": "48i 48 135 152 172 202", "structure_Å": "Mo1 0.00 0.00 0.72; Br2 2.77 0.67 2.36; Si(s) -0.09 0.05 -1.77; Mo(s) -0.89 2.49 -1.16; Mo(s) 2.34 -0.74 -1.21; Si(s) -1.66 -1.56 -0.47; Si(s) 1.46 1.64 -0.43; Si(s) -2.30 0.80 0.11; Si(s) 0.75 -2.26 0.08; Si(s) 3.80 0.99 0.12"}}, "run_times": ["a search for a fragment's poses with the learned potential PET-MAD (86 atoms): 186 s on 16 vCPUs (AMD EPYC).", "a search for a step's saddles with the learned potential PET-MAD (86 atoms): 832 s on 16 vCPUs (AMD EPYC).", "rev-vdW-DF2 search for a saddle and its ends in our DFT code, with the learned potential PET-MAD choosing the steps (86 atoms): 539 s on 16 vCPUs (AMD EPYC).", "rev-vdW-DF2 relaxation of a slab in our DFT code (84 atoms): 23 s on 16 vCPUs (AMD EPYC).", "rev-vdW-DF2 single point on a slab in our DFT code, with a search for lower electronic states, 3 runs (84 to 86 atoms): 16 to 191 s each on 16 vCPUs (AMD EPYC).", "r²SCAN+rVV10 single point on a slab in our DFT code, with a search for lower electronic states, 2 runs (84 to 86 atoms): 92 to 127 s each on 16 vCPUs (AMD EPYC).", "optB88-vdW single point on a slab in our DFT code, with a search for lower electronic states, 2 runs (84 to 86 atoms): 29 to 54 s each on 16 vCPUs (AMD EPYC).", "RPBE single point on a slab in our DFT code, with a search for lower electronic states, 2 runs (84 to 86 atoms): 34 to 41 s each on 16 vCPUs (AMD EPYC).", "searches for saddles and their ends with a learned potential, and not DFT (86 atoms): 12 s on one shared H100.", "rev-vdW-DF2 force constants of an adsorbate by finite differences in our DFT code (86 atoms): 135 s on 16 vCPUs (AMD EPYC)."]}